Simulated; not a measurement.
{"formula": "Ca2Zn4GaAl3", "space_group": "P-4m2", "property": "plasma frequency and Fermi velocity", "method": {"name": "r²SCAN", "program": "The DFT code and BoltzTraP2 26.3.1", "known_error": "In our tests on 28 metals, its plasma frequencies missed the measured ones by 13% in the median and were mostly too high, most of all in the magnets Fe and FeSn, at 1.7 and 2.6 times the measured."}, "notes": ["BoltzTraP2 interpolated the bands from 1734 irreducible k-points. The sums over the Fermi surface are at 300 K, without spin–orbit coupling. The plasma frequency is Drude's, unscreened. All electrons are taken to have one mean free path λ, which isn't calculated. Correlations that make electrons heavier are left out."], "values": {"plasma_frequency_eV": 6.16, "rms_fermi_velocity_1e5_m_per_s": 9.04, "resistivity_times_mean_free_path_1e-16_ohm_m2": 12.1, "lowest_plasma_frequency_eV": 5.81, "highest_plasma_frequency_eV": 6.32, "resistivity_times_mean_free_path_along_best_axis_1e-16_ohm_m2": 11.4, "resistivity_times_mean_free_path_along_worst_axis_1e-16_ohm_m2": 13.7}, "structure": {"cell": {"a": 4.151, "c": 11.093}, "sites": [["Ca", "2g", 0, 0.5, 0.2508], ["Zn", "1a", 0, 0, 0], ["Zn", "1b", 0.5, 0.5, 0], ["Zn", "2g", 0, 0.5, 0.6396], ["Ga", "1c", 0.5, 0.5, 0.5], ["Al", "1d", 0, 0, 0.5], ["Al", "2g", 0, 0.5, 0.8648]], "relaxed_in": "r²SCAN", "starting_structure": "a calculated one from the Alexandria database"}, "ground_state": {"method": "r²SCAN", "program": "dft", "energy_above_hull_meV_per_atom": 59, "magnetic_order": "none"}, "notes_on_the_results": {"notes": ["The plasma frequency is 6.32 eV in the ab plane and 5.81 along c, with a root mean square of 6.16. On their own k-mesh, these sums have 0.34 states per eV and atom at the Fermi level.", "The resistivity times λ is 11.4 × 10⁻¹⁶ Ω m² in the ab plane and 13.7 along c, with a harmonic mean of 12.1."]}, "run_times": {"this_property": ["r²SCAN single point with band energies (10 atoms, 256 k-points, bands at 50 k-points): 19 s on 4 vCPUs (AMD EPYC).", "r²SCAN single point with band energies, 8 runs (10 atoms, 256 k-points): from 12 s (bands at 115 k-points) to 35 s (bands at 1,734 k-points) on 16 vCPUs (AMD EPYC), summing to 2.4 min.", "BoltzTraP2, band interpolation and Boltzmann transport, 5 runs (10 atoms, 6 bands): from 8 s (50 irreducible k-points) to 28 s (1,734 irreducible k-points) on 4 vCPUs (AMD EPYC), summing to 70 s.", "Together these used 44 vCPU-minutes."]}}